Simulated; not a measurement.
{"formula": "V2Zn", "space_group": "P2_1/m", "property": "magnetic ground state among collinear orders", "method": {"name": "r²SCAN", "program": "dft", "known_error": "On metals of V to Ni other than oxides and halides in our tests, it told rightly whether a magnet has a net moment or is an antiferromagnet in 82 of 96, made strong magnets' net moments 14% too large on average, and gave moments to 13 of 22 that have no magnetic order. Its competing phases and elements may have used any of our builds. Put on one zero, their energies agreed within 0.13 meV per atom in nine of ten, but about one magnetic run in fifty ended in another state."}, "notes": ["The moments are spins alone, and a site's is that within a sphere whose radius is about 0.4 of its atom's shortest bond.", "A label such as V1 counts that element's sites, in the structure's order.", "Moments that are too large can reverse the polarisation's sign, as they do in iron.", "In our tests r²SCAN made most magnetic metals' net moments too large, a few by over half. A weak moment can be several times too large, and even a large one may not be real.", "r²SCAN's large moments on V made several metals' volumes over 5% too large in our tests."], "caution": "Some of these results are doubtful; see the notes after them.", "structure": {"cell": {"a": 2.666, "b": 4.214, "c": 7.403, "beta": 91.89}, "sites": [["V", "2e", 0.0007, 0.25, 0.2522], ["V", "2e", 0.6654, 0.25, 0.5709], ["Zn", "2e", 0.4545, 0.25, 0.9108]], "relaxed_in": "r²SCAN", "starting_structure": "a calculated one from the Alexandria database"}, "values": {"magnetic_order": "ferrimagnetic", "kind_of_order_is_decided_in_this_method": true, "net_moment_μB_per_formula_unit": 1.24, "magnetisation_T": 0.35, "site_moments_μB": {"V1": 1.52, "V2": -0.48}, "spin_polarisation_at_fermi_level_percent": -3, "list_of_orders": [{"order": "parallel spins on V1 with V2 opposed", "energy_meV_per_magnetic_atom": 0}, {"order": "spins opposed in none of the V2–V2 pairs at 2.50 Å, all of the V1–V2 pairs at 2.55 Å, all at 2.62 Å, none of the V1–V1 pairs at 2.67 Å and all at 4.29 Å", "energy_meV_per_magnetic_atom": 20}, {"order": "spins opposed in half of the V2–V2 pairs at 2.50 Å, all of the V1–V2 pairs at 2.55 Å, half at 2.62 Å, all of the V1–V1 pairs at 2.67 Å and half at 4.29 Å", "energy_meV_per_magnetic_atom": 32}, {"order": "spins opposed in all of the V2–V2 pairs at 2.50 Å, none of the V1–V2 pairs at 2.55 Å, none at 2.62 Å, all of the V1–V1 pairs at 2.67 Å and all at 4.29 Å", "energy_meV_per_magnetic_atom": 65}]}, "ground_state": {"method": "r²SCAN", "program": "dft", "energy_above_hull_meV_per_atom": 21}, "notes_on_the_results": {"notes": ["By their coarse meshes of k-points, the list's energies can be several meV off.", "The polarisation is averaged over about 0.1 eV, and is negative since it favours the minority spin.", "The crystal lies 21 meV per atom above another structure of this formula, one from Alexandria in space group Fmmm.", "This is the lowest state found from 24 collinear starts. The list's distances and energies, per magnetic atom, are from rougher runs with fewer k-points, on the structure relaxed from parallel spins. With the two compared states relaxed and with the full k-points, the best other state whose large spins aren't parallel (spins opposed in none of the V2–V2 pairs at 2.50 Å, all of V1–V2 at 2.55 Å, none at 2.62 Å, all of V1–V1 at 2.67 Å and all at 4.29 Å) lies 4.1 meV per magnetic atom higher. The list leaves out further states, from +32 up. The atoms that count as magnetic here are half of the V.", "By our own fit to the orders' energies, the couplings compete. So a non-collinear order, which this search leaves out, may be lower.", "The best other state has relaxed into a structure that differs from the ground state's by a strain of up to 3.7% and shifts of up to 0.06 Å. A start with parallel spins that is relaxed from there reaches no clearly lower form."]}}